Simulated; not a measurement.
{"formula": "InSn2Br5", "space_group": "I4/mcm", "property": "large polarons", "method": {"name": "r²SCAN+rVV10, by Fröhlich's model and Feynman's solution of it, from the band masses, the Born charges and the vibrations at Γ, with the response to a field in r²SCAN", "program": "dft", "known_error": "In our tests on six simple semiconductors and halides, the electrons' coupling lay within 20% of the value that follows from measurements in five (listed by Devreese, arXiv:cond-mat/0004497) and was half of it in CuCl (whose measured phonon we took from memory), and holes, edges of d or f bands and compounds of Pb, Bi or Po weren't tested."}, "notes": ["Spin–orbit coupling is left out. Where an edge is made of the levels of In or Sn or Br, other than s levels, it can change that carrier's mass severalfold, and the other values change with the mass.", "Masses are in electron masses, at the polar phonons' energy from each band edge, and α is the Fröhlich coupling. The model leaves out short-range forces, which can trap a carrier whatever its α.", "Here k is in the reciprocal vectors of the cell that is given.", "The remaining notes are on the crystal's structure and ground state.", "The gap of a halide in r²SCAN+rVV10 is typically 25 to 35% too narrow, by our tests."], "caution": "Some of these results are doubtful; see the notes after them.", "values": {"electron_frohlich_coupling": null, "electron_polaron_binding_meV": null, "electron_polaron_mass_m_e": null, "hole_frohlich_coupling": null, "hole_polaron_binding_meV": null, "hole_polaron_mass_m_e": null, "mean_longitudinal_polar_phonon_meV": null}, "structure": {"cell": {"a": 8.277, "c": 14.22}, "sites": [["In", "4a", 0, 0, 0.25], ["Sn", "8h", 0.1742, 0.6742, 0], ["Br", "4c", 0, 0, 0], ["Br", "16l", 0.1605, 0.6605, 0.3602]], "relaxed_in": "r²SCAN+rVV10", "starting_structure": "a calculated one from the Materials Project"}, "ground_state": {"method": "r²SCAN+rVV10", "program": "dft", "energy_above_hull_meV_per_atom": 0, "magnetic_order": "none"}, "notes_on_the_results": {"notes": ["A polar vibration is so soft that the coupling depends on small errors in the forces. The lowest polar one lies at 5i cm⁻¹, and its kinetic energy is 46% Br and 45% Sn. Adding (2.5 meV)² to the square of each vibration's energy changes the coupling by more than our limit of 8%.", "ε∞ is 6.01 and ε₀ is too large to be sure of, and 1/ε∞ − 1/ε₀, as a mean over directions, is 0.167. The longitudinal polar modes that screen most lie between 9 and 22 meV. Of all this, only ε∞ counts as a value.", "Electrons, at the zone-boundary point k = (0, 0, 1): the conductivity mass is 0.42, and α uses ⟨√m⟩² = 0.55. Summed over the polar modes, α is 4.18, and with a mean phonon of 13 meV the length √(ħ/2mω) is 22.6 Å. The polaron is bound by 59.9 meV, and its mass is 2.3. With the band's anisotropy, the coupling is taken to add to the polaron's mass as α = 5.64 would in a round band. By direction and band, the masses run from about 0.27 to 5.9 or more, so one mass stands for them only roughly. The polaron's mass is unsure, since at so strong a coupling it rises steeply with any error in α, and the carrier may trap itself. At 0.44 Å⁻¹ from this edge the band is still within 0.03 eV of it, where even the heaviest fitted mass would put it 0.13 eV away. So the band is flatter along that way than the model takes it to be, or has another valley there, and these carriers' values are rough. None of these numbers for the electrons counts as a value, since they rest on that soft vibration.", "Holes, at a point near k = (0.63, 0.37, 0.01): the conductivity mass is 1.1, and α uses ⟨√m⟩² = 1.3. Summed over the polar modes, α is 5.83, and with a mean phonon of 15 meV the length √(ħ/2mω) is 14.3 Å. The polaron is bound by 95.8 meV, and its mass is 15. With the band's anisotropy, the coupling is taken to add to the polaron's mass as α = 6.99 would in a round band. By direction and band, the masses run from about 0.61 to 4.7 or more, so one mass stands for them only roughly. The polaron's binding and mass are unsure, since so strongly coupled a carrier may well trap itself and hop, which a large polaron's model doesn't describe. Another valley at Γ, 0.06 eV further from the gap, is left out. None of these numbers for the holes counts as a value, since they rest on that soft vibration.", "The lowest vibration at Γ, at 5i cm⁻¹, is too near zero to tell whether the crystal would distort."]}, "run_times": {"this_property": ["r²SCAN+rVV10 finite-difference Γ-point phonons with their ground state (16 atoms, 32 k-points): 55 s on 16 vCPUs (Intel Xeon).", "r²SCAN DFPT permittivity and Born charges with their ground state (16 atoms, 32 k-points, further k-points of its own for the field's response): 27 s on 16 vCPUs (AMD EPYC).", "r²SCAN+rVV10 single point with band energies, 2 runs (16 atoms, 3×3×3 k-mesh): 19 s (bands at 49 k-points) and 22 s (bands at 189 k-points) on 16 vCPUs (Intel Xeon).", "r²SCAN+rVV10 single point with band energies, 3 runs (16 atoms, 3×3×3 k-mesh): from 11 s (bands at 1 k-point) to 12 s (bands at 3 k-points) on 4 vCPUs (Intel Xeon), summing to 34 s.", "Together these used 35 vCPU-minutes."]}}